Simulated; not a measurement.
{"material": "amorphous Al₇₂Hf₁₂Zr₉Y₇ oxide", "family": "amorphous high-κ oxides", "design": {"base": "Al", "second": "Hf", "second_percent": 12, "third": "Y", "third_percent": 7, "fourth": "Zr", "fourth_percent": 9, "nitrogen": 0}, "nominal_atomic_percent": {"Al": 27.64, "Hf": 4.61, "O": 61.61, "Y": 2.69, "Zr": 3.45}, "method": "One cell of this glass, which learned potentials quenched from the melt and DFT then relaxed. One cell's values scatter about the glass's. Springs kept the hot anions from pairing. So fast a quench leaves more disorder than a real glass has, and the composition may really crystallise or unmix. VASP then calculated the cells in r²SCAN+rVV10 at one k-point, without spin. A learned potential proposes how the ions follow a strain or a field, and directions in which it slides are pinned. That can leave one cell's modulus a fifth too high. The moduli are Voigt's averages, an upper bound. Neighbours are counted within 1.32 times the cation's usual distance to its three nearest anions, and their means are over the cations. The mean bond length averages each kind of bond's median. The formation energy is from the elements' crystals and molecules, with no correction. The electrons' responses are plain r²SCAN's. The spectrum is of independent electrons on a finer mesh, with the empty bands raised by HSE06's shift. Tauc's line is fitted where α is 30,000 to 200,000 per cm, and no gap is given where it ends well below the cells' lowest transitions. The index is at 633 nm, from ε∞ in a finite field, with that spectrum's dispersion.", "check_against_measurements": {"summary": "Against measurements on dense films and bulk glasses of oxides and oxynitrides, this method's mean error, and its root-mean-square error in a change, were: density 1% low and 5% (45 cases); Young's modulus 18% low and 21% (29 cases); index 1% high and 3% (34 cases); dielectric constant κ 3% low and 37% (76 cases); Tauc gap 13% low and 23% (31 cases, and 1 with no value). Over amorphous materials of all sorts, they were 1% high and 2% for 50 bond lengths, and 1% high and 13% for 53 coordination numbers. No formation energy or thermal conductivity was compared.", "properties": {"density": {"bar": "met", "least_change_taken_as_resolved": "12%"}, "Young's modulus": {"bar": "missed, with an error in a change of 21% (23% among films), against a bar of 11% and 64% for predicting no change", "least_change_taken_as_resolved": "26%"}, "refractive index": {"bar": "missed, with an error in a change of 4.1% among films, against a bar of 3.5% and 19% for predicting no change", "least_change_taken_as_resolved": "7%"}, "dielectric constant κ": {"bar": "missed, with an error in a change of 37% (45% among films), against a bar of 15% and 90% for predicting no change", "least_change_taken_as_resolved": "57%"}, "Tauc gap": {"bar": "missed, with an error in a change of 23%, against a bar of 9% and 39% for predicting no change", "least_change_taken_as_resolved": "26%"}, "mean bond length": {"bar": "missed, with an error in a change of 2.7% among films, against a bar of 2% and 22% for predicting no change", "least_change_taken_as_resolved": "4%"}, "mean coordination number": {"bar": "missed, with an error in a change of 13% (15% among films), against a bar of 10% and 69% for predicting no change", "least_change_taken_as_resolved": "17%"}}}, "atoms_in_the_cell": {"Al": 28, "Hf": 4, "O": 61, "Y": 2, "Zr": 4}, "density_g_per_cm3": 4.21, "youngs_modulus_gpa": 126.202, "mean_coordination": 4.763, "mean_bond_length_angstrom": 1.908, "formation_energy_ev_per_atom": -3.368, "static_dielectric_constant": 10.677, "refractive_index": 1.778, "tauc_gap_ev": 5.867, "bulk_modulus_gpa": 117.688, "shear_modulus_gpa": 47.757, "electronic_dielectric_constant": 3.099, "hse06_gap_between_levels_at_gamma_ev": 5.565, "failures": [], "structure_from_the_learned_potential": {"cubic_cell_side_angstrom": 10.564, "positions_angstrom": {"Al": [[0.852, 9.465, 0.371], [9.097, 3.894, 9.223], [10.086, 7.141, 6.551], [2.8, 1.896, 2.334], [4.896, 3.079, 9.9], [8.135, 8.898, 0.076], [10.558, 0.441, 3.184], [1.472, 9.314, 5.823], [3.221, 7.433, 1.24], [7.898, 2.067, 3.868], [5.145, 8.336, 9.354], [7.818, 2.311, 6.906], [4.07, 9.886, 0.998], [2.812, 4.504, 1.187], [10.14, 6.92, 9.26], [6.554, 0.66, 9.121], [6.555, 5.451, 8.764], [3.832, 5.557, 8.028], [1.679, 4.159, 4.027], [9.237, 8.77, 2.707], [5.782, 9.105, 5.887], [2.234, 1.481, 5.172], [5.071, 0.609, 3.477], [7.214, 7.665, 7.619], [2.037, 7.881, 8.43], [5.035, 1.458, 6.426], [8.048, 5.827, 0.675], [1.94, 3.292, 9.312]], "Hf": [[10.282, 3.088, 1.575], [3.063, 0.461, 8.531], [6.317, 4.947, 5.452], [10.118, 0.915, 9.01]], "O": [[1.077, 0.201, 4.77], [3.89, 1.052, 1.339], [2.374, 6.063, 0.745], [0.793, 2.477, 8.303], [1.518, 3.505, 0.443], [0.018, 9.665, 1.966], [6.754, 9.592, 9.779], [6.168, 2.859, 6.404], [5.102, 9.707, 2.529], [4.065, 9.821, 9.712], [2.208, 9.405, 7.499], [6.513, 7.111, 9.276], [3.975, 6.94, 2.759], [4.446, 3.945, 0.8], [1.084, 1.591, 2.333], [0.879, 8.055, 9.779], [7.055, 5.9, 7.134], [9.518, 9.932, 10.207], [1.99, 5.521, 5.013], [9.78, 5.659, 5.692], [8.36, 1.469, 5.458], [9.135, 10.044, 3.93], [9.273, 1.796, 2.801], [9.655, 7.148, 3.004], [7.703, 8.761, 1.816], [2.705, 8.355, 5.126], [3.483, 1.373, 3.909], [6.278, 2.087, 10.07], [2.406, 4.598, 8.239], [5.203, 0.716, 7.978], [3.407, 2.319, 9.331], [5.391, 7.977, 4.639], [9.022, 7.551, 7.931], [9.508, 2.537, 10.29], [0.207, 4.319, 3.126], [0.929, 6.805, 7.551], [10.424, 0.098, 7.26], [3.252, 1.328, 6.575], [5.086, 4.539, 8.818], [4.499, 5.736, 6.407], [7.265, 6.293, 4.247], [2.465, 9.036, 1.18], [5.496, 0.185, 5.244], [8.925, 7.225, 0.023], [8.0, 0.958, 8.073], [6.313, 1.819, 3.142], [1.365, 0.278, 9.83], [8.748, 4.546, 1.698], [10.447, 8.562, 5.668], [7.684, 4.733, 9.854], [5.545, 8.525, 7.52], [10.282, 5.156, 9.162], [7.678, 3.802, 4.217], [2.789, 3.664, 2.75], [6.584, 6.069, 1.59], [1.372, 2.969, 5.268], [4.973, 4.804, 4.031], [7.552, 8.848, 6.214], [3.617, 7.17, 8.782], [8.893, 3.495, 7.533], [4.815, 8.076, 0.651]], "Y": [[0.62, 4.384, 6.936], [6.006, 4.021, 2.352]], "Zr": [[3.601, 6.687, 4.76], [9.09, 5.494, 3.763], [9.055, 10.13, 5.955], [5.928, 7.749, 2.648]]}}, "structure_relaxed_by_dft": {"cubic_cell_side_angstrom": 10.563, "positions_angstrom": {"Al": [[0.859, 9.471, 0.37], [9.099, 3.889, 9.227], [10.077, 7.136, 6.548], [2.805, 1.898, 2.333], [4.89, 3.083, 9.884], [8.139, 8.898, 0.085], [10.561, 0.448, 3.187], [1.455, 9.327, 5.838], [3.214, 7.438, 1.247], [7.9, 2.079, 3.877], [5.142, 8.324, 9.356], [7.803, 2.31, 6.913], [4.092, 9.881, 1.004], [2.805, 4.512, 1.193], [10.144, 6.916, 9.267], [6.55, 0.654, 9.131], [6.564, 5.439, 8.742], [3.83, 5.546, 8.016], [1.682, 4.164, 4.025], [9.258, 8.766, 2.712], [5.772, 9.105, 5.895], [2.234, 1.485, 5.173], [5.071, 0.611, 3.464], [7.214, 7.671, 7.623], [2.034, 7.878, 8.43], [5.028, 1.46, 6.423], [8.038, 5.824, 0.662], [1.927, 3.289, 9.314]], "Hf": [[10.281, 3.087, 1.574], [3.072, 0.459, 8.533], [6.318, 4.961, 5.43], [10.112, 0.913, 9.008]], "O": [[1.078, 0.204, 4.763], [3.923, 1.046, 1.37], [2.345, 6.072, 0.771], [0.775, 2.479, 8.311], [1.517, 3.501, 0.45], [0.026, 9.672, 1.964], [6.755, 9.586, 9.788], [6.159, 2.866, 6.399], [5.123, 9.691, 2.537], [4.074, 9.819, 9.716], [2.203, 9.405, 7.508], [6.504, 7.095, 9.267], [3.969, 6.952, 2.765], [4.435, 3.96, 0.779], [1.089, 1.591, 2.327], [0.881, 8.057, 9.78], [7.061, 5.908, 7.114], [9.524, 9.924, 10.205], [1.987, 5.52, 5.022], [9.768, 5.655, 5.689], [8.343, 1.466, 5.465], [9.14, 10.043, 3.932], [9.282, 1.803, 2.821], [9.698, 7.146, 2.994], [7.716, 8.743, 1.828], [2.688, 8.365, 5.14], [3.487, 1.38, 3.915], [6.272, 2.089, 10.069], [2.407, 4.587, 8.237], [5.208, 0.718, 7.975], [3.396, 2.315, 9.338], [5.391, 7.959, 4.66], [9.023, 7.549, 7.937], [9.504, 2.528, 10.292], [0.216, 4.321, 3.115], [0.923, 6.804, 7.55], [10.431, 0.105, 7.247], [3.247, 1.337, 6.583], [5.091, 4.53, 8.795], [4.499, 5.728, 6.398], [7.266, 6.313, 4.196], [2.474, 9.048, 1.179], [5.488, 0.184, 5.241], [8.916, 7.224, 0.021], [7.999, 0.954, 8.08], [6.321, 1.823, 3.146], [1.366, 0.283, 9.827], [8.746, 4.548, 1.69], [10.436, 8.563, 5.675], [7.681, 4.726, 9.848], [5.543, 8.533, 7.53], [10.283, 5.151, 9.182], [7.689, 3.813, 4.228], [2.794, 3.663, 2.752], [6.572, 6.058, 1.572], [1.365, 2.97, 5.261], [4.983, 4.813, 4.007], [7.547, 8.841, 6.211], [3.613, 7.16, 8.773], [8.878, 3.495, 7.538], [4.812, 8.067, 0.649]], "Y": [[0.619, 4.379, 6.929], [6.009, 4.007, 2.323]], "Zr": [[3.588, 6.702, 4.762], [9.104, 5.497, 3.749], [9.046, 10.132, 5.962], [5.942, 7.725, 2.666]]}}, "run_times": ["melt and quench on the learned potential PET-MAD-S 1.6 (with VASP's single points, to correct its pressure), 6 runs (99 atoms): 2,781 to 7,304 s each on 4 vCPUs (AMD EPYC, Intel Xeon).", "r²SCAN+rVV10 relaxation in VASP, 6 runs (99 atoms): 201 to 516 s each on 16 vCPUs (AMD EPYC, Intel Xeon).", "r²SCAN response to a field in VASP, 4 runs (99 atoms): 895 to 1,602 s each on 16 vCPUs (AMD EPYC).", "r²SCAN+rVV10 force constants in VASP, 4 runs (99 atoms): 398 to 537 s each on 16 vCPUs (AMD EPYC, Intel Xeon).", "r²SCAN+rVV10 elastic constants in VASP, 5 runs (99 atoms): 406 to 761 s each on 16 vCPUs (AMD EPYC).", "HSE06 levels in VASP, 4 runs (99 atoms): 118 to 314 s each on 16 vCPUs (AMD EPYC, Intel Xeon).", "r²SCAN optical spectrum in VASP, 4 runs (99 atoms): 436 to 976 s each on 16 vCPUs (AMD EPYC, Intel Xeon).", "r²SCAN+rVV10 elastic constants in VASP, with no result: 739 s on 16 vCPUs (Intel Xeon)."]}